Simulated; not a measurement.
{"formula": "Cs5AuBi2", "space_group": "R-3m", "property": "Bader charges", "method": {"name": "r²SCAN+rVV10, with Bader's analysis of the density", "program": "our DFT code", "known_error": "In our tests on over 100 crystals, our DFT code's and VASP's mean charges of an element differed by 0.01 e in the median, and by about 0.3 e at most, in perchlorates, where our DFT code's match a calculation with all the electrons."}, "notes": ["Sites are numbered by element in the order of the structure's list, and are given only where an element's atoms differ by 0.05 e or more.", "A Bader charge is not an oxidation state: in a salt it's usually smaller, and in an alloy it also counts how the atoms share the space.", "Our own script averages the atoms' charges, and gives any maximum of the density on a bond between two like atoms of a non-metal or metalloid to those atoms.", "The values leave out spin–orbit coupling.", "The remaining notes are on the crystal's structure and ground state.", "Without spin–orbit coupling, the gap in r²SCAN+rVV10 of a compound of Pb, Bi or Po can be far wider than the real one, as it is in PbTe and Bi₂Te₃.", "With spin–orbit coupling a gap in r²SCAN+rVV10 is usually too narrow, so it needn't be nearer the real one than the gap without."], "values": {"mean_charges_e": {"Cs": 0.66, "Au": -0.82, "Bi": -1.24}, "charges_of_unlike_sites_e": {"Cs1": 0.66, "Cs2": 0.7, "Cs3": 0.62}, "mean_basin_volumes_Å3": {"Cs": 41.8, "Au": 38.6, "Bi": 60.2}}, "structure": {"cell": {"a": 6.472, "c": 30.444}, "sites": [["Cs", "3a", 0, 0, 0], ["Cs", "6c", 0, 0, 0.1402], ["Cs", "6c", 0, 0, 0.2841], ["Au", "3b", 0, 0, 0.5], ["Bi", "6c", 0, 0, 0.4103]], "relaxed_in": "r²SCAN+rVV10", "starting_structure": "a calculated one from the Alexandria database"}, "ground_state": {"method": "r²SCAN+rVV10", "program": "our DFT code", "energy_above_hull_meV_per_atom": 0, "magnetic_order": "none"}, "run_times": {"this_property": ["Our DFT code, r²SCAN+rVV10 single point with Bader charges (8 atoms, 108 k-points): 35 s on 4 vCPUs (Intel Xeon)."]}}